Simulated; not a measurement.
{"formula": "LaNi4Au8", "space_group": "I4/mmm", "property": "relaxed structure and formation energy", "method": {"name": "r²SCAN", "program": "our DFT code", "known_error": "On magnetic metals in our tests, it missed measured formation enthalpies by 0.08 eV per atom and volumes by 2% on average. Its competing phases and elements may have used any of our builds. Put on one zero, their energies agreed within 0.13 meV per atom in nine of ten, but about one magnetic run in fifty ended in another state."}, "notes": ["A learned potential took the relaxation's first steps, and DFT finished it. No distortion of lower symmetry was looked for, except any that an order of spins or orbitals brings, so the crystal may be unstable against one.", "The values with spin–orbit coupling rest on a further run, with no atom moved and the spins started along c. All the others leave it out. In our tests on six compounds, our DFT code and VASP differed by 0.01 eV per atom on average in the coupling's effect on the formation energy.", "The hull is built from a list of measured and predicted phases of these elements, in the same method. Most of those were relaxed by a learned potential and then loosely by DFT, which in a few left the potential's cell as it was.", "In our tests the cohesive energies of 22 transition metals missed by 0.4 eV per atom on average, and a compound carries its elements' errors in proportion.", "The states at the Fermi level are averaged over about 0.1 eV.", "A label such as Au1 counts that element's sites, in the structure's order.", "The formation energy is relative to double hcp La, ferromagnetic fcc Ni and fcc Au.", "Our list of phases has no other structure of this formula, so none was compared."], "caution": "Some of these results are doubtful; see the notes after them.", "values": {"formation_energy_eV_per_atom": -0.219, "energy_above_hull_meV_per_atom": 42, "cohesive_energy_eV_per_atom": 4.06, "band_gap_eV": 0.0, "states_at_fermi_level_per_eV_per_atom": 0.49, "unenhanced_sommerfeld_coefficient_mJ_per_K2_per_mol_of_atoms": 1.16, "density_g_per_cm3": 14.98, "volume_Å3_per_atom": 16.62, "magnetic_order": "antiferromagnetic", "kind_of_order_is_decided_in_this_method": false, "net_moment_μB_per_formula_unit": 0.0, "formation_energy_with_spin_orbit_eV_per_atom": -0.232, "band_gap_with_spin_orbit_eV": 0.0, "states_at_fermi_level_with_spin_orbit_per_eV_per_atom": 0.51, "dimensions_of_bonding": 3, "is_polar": false, "nearest_neighbours_Å": {"Ni–Au": 2.63, "La–Au": 3.05}, "neighbours": {"La": "12 Au (4 at 3.05 and 8 at 3.32 Å) and 8 Ni at 3.46 Å", "Ni": "8 Au (4 at 2.63 and 4 at 2.73 Å), 2 Ni at 2.64 Å and 2 La at 3.46 Å [icosahedron]", "Au1": "4 Ni at 2.73 Å, 9 Au (5 at 2.84 to 2.95 and 4 at 3.37 Å) and 1 La at 3.05 Å", "Au2": "4 Ni at 2.63 Å, 6 Au (4 at 2.84 and 2 at 2.92 Å) and 2 La at 3.32 Å [distorted icosahedron]"}, "lowest_mixture_of_other_formulas": [{"formula": "LaAu6", "space_group": "C2/c", "share_of_atoms": 0.538, "formation_energy_eV_per_atom": -0.484, "structure_is_by_analogy": true}, {"formula": "Ni", "share_of_atoms": 0.308}, {"formula": "Au", "share_of_atoms": 0.154}], "energy_above_that_mixture_meV_per_atom": 42}, "structure": {"cell": {"a": 9.049, "c": 5.277}, "sites": [["La", "2a", 0, 0, 0], ["Ni", "8f", 0.25, 0.25, 0.25], ["Au", "8i", 0.3368, 0, 0], ["Au", "8j", 0.2781, 0.5, 0]], "relaxed_in": "r²SCAN", "before_relaxation": {"source": "a calculated one from the Alexandria database", "space_group": "I4/mmm", "cell": {"a": 9.139, "c": 5.326}, "sites": [["La", "2a", 0, 0, 0], ["Ni", "8f", 0.25, 0.25, 0.25], ["Au", "8i", 0.3371, 0, 0], ["Au", "8j", 0.2787, 0.5, 0]]}}, "notes_on_the_results": {"notes": ["The relaxed crystal is itself among the listed phases, one from Alexandria.", "The magnetic order is undecided, since the lowest states are too close to rank with confidence. DFT often gives a metal weak moments that the real one lacks, so this one's may not be real.", "In its magnetic order, a distortion shifts atoms by up to 0.01 Å, which is averaged out in the structure that is given."]}, "run_times": {"relaxation_and_ground_state": ["The learned potential PET-OMat, first guess at the structure, which DFT may not use (13 atoms): 9 s on 4 vCPUs (Intel Xeon).", "Our DFT code, r²SCAN single point, 9 runs: from 12 s (13 atoms, 160 k-points, spin-polarised, light settings) to 13 min (26 atoms, 192 k-points, spin-polarised) on 4 vCPUs, summing to 20 min.", "Our DFT code, r²SCAN single point, 6 runs (spin-polarised): from 17 s (26 atoms, 80 k-points, light settings) to 3.1 min (26 atoms, 96 k-points, light settings) on 16 vCPUs, summing to 7.8 min.", "Our DFT code, r²SCAN single point (26 atoms, 96 k-points, spin-polarised, light settings): 5 s on one H100 GPU.", "Our DFT code, r²SCAN relaxation, 4 runs (spin-polarised): from 45 s (13 atoms, 160 k-points, 6 steps) to 4.1 min (26 atoms, 80 k-points, 5 steps) on 4 vCPUs, summing to 8.4 min.", "Our DFT code, r²SCAN relaxation, 2 runs (spin-polarised): 7 s (13 atoms, 384 k-points, 10 steps) and 12 s (26 atoms, 192 k-points, 4 steps) on one H100 GPU.", "Our DFT code, r²SCAN single point, 2 runs (spin-polarised, light settings): 27 s (26 atoms, 80 k-points) and 48 s (13 atoms, 160 k-points) on 16 vCPUs (AMD EPYC).", "Our DFT code, r²SCAN single point with band energies (26 atoms, 192 k-points, bands at 164 k-points, spin-polarised): 9.5 min on 16 vCPUs (Intel Xeon).", "Our DFT code, r²SCAN single point with density of states (26 atoms, 63 k-points, 504-point k-mesh for the density of states, spin-polarised): 8 s on one H100 GPU.", "Our DFT code, r²SCAN+SOC single point with density of states (26 atoms, 63 k-points, 504-point k-mesh for the density of states): 37 min on 16 vCPUs (AMD EPYC).", "Together these used 17 vCPU-hours and 32 s of an H100."]}}